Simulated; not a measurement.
{"formula": "Sc3InS", "space_group": "Pm-3m", "property": "optical response and colour of a metal", "method": {"name": "r²SCAN", "program": "dft", "known_error": "In our tests on 21 metals, its reflectance near 633 nm missed the measured one by 4 percentage points in the median, but by 19 to 28 in copper, TiN and AuAl₂, and in an earlier test by 38 in VN."}, "notes": ["The spectrum is that of independent particles, without local fields or spin–orbit coupling. The free electrons' damping isn't calculated, but taken as 0.1 eV. The transitions between bands are smeared by 0.1 eV, and their lifetimes, which would smooth peaks and dips, are left out.", "A reflectance is a flat surface's at normal incidence, and the colour is that of its mirror reflection in daylight. They and ε are means over polarisations. The film is free-standing and has that mean ε, and the sunlight is AM1.5G. The sphere is far smaller than the wavelength, and a value for a range is a mean over photon energy. The dip is the lowest clear local minimum from 390 to 750 nm, and its place is only rough.", "The lowest plasmon is taken as the first energy at which ε₁ rises through zero with an ε₂ under 2, or under 5 if that zero is sharp. The strongest peak of energy loss can lie far higher. Over 8 eV ε₁ often grazes zero, so the plasmon can be many eV wide, and another zero could have counted. Its energy hasn't been tested against measurement."], "structure": {"cell": {"a": 4.804}, "sites": [["Sc", "3c", 0, 0.5, 0.5], ["In", "1a", 0, 0, 0], ["S", "1b", 0.5, 0.5, 0.5]], "relaxed_in": "r²SCAN", "starting_structure": "a calculated one from the Alexandria database"}, "values": {"unscreened_plasma_energy_of_free_electrons_eV": 2.87, "lowest_plasmon_eV": 8.35, "interband_onset_eV": null, "reflectance_percent": {"450 nm": 49, "550 nm": 56, "633 nm": 58, "650 nm": 59}, "permittivity_at_633_nm": {"ε1": -0.53, "ε2": 26}, "dip_in_reflectance": {"wavelength_nm": 420, "reflectance_percent": 37}, "interband_ε2": {"0.5 eV": 21, "0.75 eV": 11, "1 eV": 10, "1.25 eV": 17, "1.5 eV": 24, "2 eV": 24, "3 eV": 10, "5 eV": 7.2}, "plasmonic_quality_−ε1/ε2_at_633_nm": 0.02, "colour_CIELAB": {"L*": 80, "a*": -4, "b*": 7, "C*": 8}, "sunlight_absorbed_by_an_opaque_piece_percent": 48, "daylight_through_a_10_nm_film_percent": 21, "absorption_of_a_small_sphere_in_water_um2_per_um3": {"400 to 700 nm": 17, "700 to 1350 nm": 3.4}, "mean_interband_ε2_from_800_to_2500_nm": 16}, "ground_state": {"method": "r²SCAN", "program": "dft", "energy_above_hull_meV_per_atom": 112, "magnetic_order": "none"}, "notes_on_the_results": {"notes": ["The mean ε₁ first rises through zero at 0.70 eV, but with an ε₂ of 15 that is too damped to count as a plasmon. The lowest zero that is sharp, or has little loss, is the plasmon at 8.35 eV.", "Up to 8 eV, the mean ε₂ of the transitions between bands has local peaks of 30 at 1.8 eV, 13 at 3.3 eV and 4.0 at 6.9 eV. It is already over 1 at 0.3 eV, the lowest energy that is looked at, so no onset is given. A clear window, in which it stays under 1 just above the plasmon, is looked for only where the plasmon lies under 5 eV.", "Between 0.5 and 5 eV, a small sphere of it in water absorbs with its most prominent peak at 2.80 eV, where its cross-section for each volume is 34 μm² per μm³ and ε is −1.9 + 8.4i. By 5 eV that cross-section has risen further, to 74. The sphere's plasmon needs ε₁ near −3.5 and a small ε₂.", "The remaining notes are on the crystal's structure and ground state.", "Another structure of this formula, one from Alexandria in space group Pnma, lies 104 meV per atom below the crystal."]}, "run_times": {"this_property": ["r²SCAN single point with independent-particle optics (5 atoms, 9×9×9 k-mesh, 74 bands, k·p interpolation between the k-points): 16 s on 4 vCPUs (AMD EPYC)."]}}